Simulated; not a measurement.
{"formula": "In2ZrF11", "space_group": "Ibam", "property": "Bader charges", "method": {"name": "r²SCAN, with Bader's analysis of the density", "program": "our DFT code", "known_error": "In our tests on over 100 crystals, our DFT code's and VASP's mean charges of an element differed by 0.01 e in the median, and by about 0.3 e at most, in perchlorates, where our DFT code's match a calculation with all the electrons."}, "notes": ["Sites are numbered by element in the order of the structure's list, and are given only where an element's atoms differ by 0.05 e or more.", "A Bader charge is not an oxidation state: in a salt it's usually smaller, and in an alloy it also counts how the atoms share the space.", "Our own script averages the atoms' charges, and gives any maximum of the density on a bond between two like atoms of a non-metal or metalloid to those atoms.", "The remaining notes are on the crystal's structure and ground state.", "Where the moments lie on non-metals, the gap in r²SCAN can be far narrower than a hybrid functional's.", "r²SCAN can choose the wrong magnetic order, or give one to a crystal that really has none."], "caution": "The crystal's structure or ground state is in some doubt; see the notes after the results.", "values": {"mean_charges_e": {"In": 2.28, "Zr": 2.95, "F": -0.68}, "charges_of_unlike_sites_e": {"F1": -0.32, "F2": -0.61, "F3": -0.74, "F4": -0.74}, "mean_basin_volumes_Å3": {"In": 10.8, "Zr": 9.4, "F": 14.0}}, "structure": {"cell": {"a": 7.8, "b": 9.807, "c": 10.315}, "sites": [["In", "8j", 0.1659, 0.3049, 0], ["Zr", "4a", 0, 0, 0.25], ["F", "4d", 0.5, 0, 0], ["F", "8j", 0.1066, 0.6899, 0], ["F", "16k", 0.0978, 0.1665, 0.1453], ["F", "16k", 0.2089, 0.0734, 0.364]], "relaxed_in": "r²SCAN", "starting_structure": "a calculated one from the Alexandria database"}, "ground_state": {"method": "r²SCAN", "program": "our DFT code", "energy_above_hull_meV_per_atom": 81, "magnetic_order": "ferromagnetic", "kind_of_order_is_decided_in_this_method": false}, "notes_on_the_results": {"notes": ["The basins leave out 6% of the cell, where the density is under 0.001 electrons per bohr³.", "The remaining notes are on the crystal's structure and ground state.", "The magnetic order is undecided, since the lowest states are too close to rank with confidence."]}, "run_times": {"this_property": ["Our DFT code, r²SCAN single point with Bader charges (28 atoms, 96 k-points, spin-polarised): 36 s on 16 vCPUs (AMD EPYC)."]}}